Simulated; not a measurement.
{"formula": "Tl3AsSe3", "space_group": "R3m", "property": "the gap, split-off energies, and Rashba and valley splittings of an insulator", "method": {"name": "a study of the band edges with spin–orbit coupling, starting from the crystal as relaxed in r²SCAN+rVV10", "program": "dft", "settings": {"functional": "r2SCAN"}, "run_in": "r²SCAN with spin–orbit coupling", "as_run": ["The DFT code calculated the crystal again in r²SCAN with spin–orbit coupling, self-consistently and with no atom moved."], "in_general": "The DFT code finds the band edges self-consistently with spin–orbit coupling, on the ground state's structure. A Rashba or other linear coefficient is half the slope at which the spins' branches part, from where time reversal joins them. In r²SCAN, split-off energies lie typically 5% under the measurements in Carrier and Wei (arXiv:cond-mat/0403409). One giant Rashba splitting matches Sakano's photoemission (arXiv:1205.3005). The gaps are too narrow. The DFT code gives the levels and spins. Our own scripts take their differences and slopes, and take the crystal field out of a split-off energy by Hopfield's model."}, "notes": ["The DFT code calculated the crystal again in r²SCAN with spin–orbit coupling, self-consistently and with no atom moved."], "values": {"band_gap_with_spin–orbit_coupling_in_r²SCAN_in_eV": 0.69, "split-off_energy_of_the_valence_edge_in_r²SCAN_in_eV": null, "spin_splitting_at_the_valence_edge_in_r²SCAN_in_meV": 31, "linear_coefficient_of_the_valence_edge's_spin_splitting_in_r²SCAN_in_eV_Å": 0.47, "share_of_Rashba's_pattern_in_the_valence_edge's_spins_in_r²SCAN_in_%": 100, "share_of_the_valence_edge's_spins_on_one_axis_in_r²SCAN_in_%": 50, "overall_share_of_the_valence_edge's_spins_on_one_axis_in_r²SCAN_in_%": 50, "split-off_energy_of_the_conduction_edge_in_r²SCAN_in_eV": null, "spin_splitting_at_the_conduction_edge_in_r²SCAN_in_meV": 6, "linear_coefficient_of_the_conduction_edge's_spin_splitting_in_r²SCAN_in_eV_Å": 0.27, "share_of_Rashba's_pattern_in_the_conduction_edge's_spins_in_r²SCAN_in_%": 100, "share_of_the_conduction_edge's_spins_on_one_axis_in_r²SCAN_in_%": 50, "overall_share_of_the_conduction_edge's_spins_on_one_axis_in_r²SCAN_in_%": 50, "valley_splitting_of_the_valence_edge_in_r²SCAN_in_meV": 0}, "structure": {"cell": {"a": 9.901, "c": 7.114}, "sites": [["Tl", "9b", 0.1288, 0.8712, 0], ["As", "3a", 0, 0, 0.5906], ["Se", "9b", 0.1257, 0.8743, 0.4428]], "relaxed_in": "r²SCAN+rVV10", "starting_structure": "a calculated one from the Materials Project"}, "notes_on_the_results": {"notes": ["Band gap with the coupling: 0.69 eV, indirect, from a point near k = (0.02, 0.94, 0.5) to a point near k = (0, 0.98, 0.5), against 0.79 eV without it. At the conduction edge's k-point the direct gap is only 4.2 meV wider. Here k is in the reciprocal axes of the conventional cell.", "Without the coupling, the valence edge at the zone-boundary point k = (0, 1, 0.5) has three levels within 269 meV. With it, the second pair of levels there lies 43 meV lower than the first, and the third 370 meV lower. The closest fit to one threefold level has a split-off energy of 203 meV. That doesn't count as a value, since the fit misses one of the levels by 34 meV.", "Without the coupling, the conduction edge isn't a threefold level that lies clear of the other bands, so it gets no split-off energy.", "Spins at the valence edge: the band's two branches lie 31 meV apart. The edge lies 0.037 Å⁻¹ from the zone-boundary point k = (0, 1, 0.5), where time reversal makes them meet, and 8.8 meV higher than the band there. Near that point they part by 2αk, with a linear coefficient α of 0.47 eV Å across [0 0 1] and next to nothing along it. The spins circle round the point at right angles to k, in Rashba's pattern. Their component along any one axis makes up at most 50% of their squared length, with each direction of k weighted by its splitting squared. By the same measure, Rashba's pattern makes up 100%.", "Spins at the conduction edge: the band's two branches lie 6.2 meV apart. The edge lies 0.011 Å⁻¹ from the zone-boundary point k = (0, 1, 0.5), where time reversal makes them meet, and 1.5 meV lower than the band there. Near that point they part by 2αk, with a linear coefficient α of 0.27 eV Å across [0 0 1] and next to nothing along it. The spins circle round the point at right angles to k, in Rashba's pattern. Their component along any one axis makes up at most 50% of their squared length, with each direction of k weighted by its splitting squared. By the same measure, Rashba's pattern makes up 100%."]}, "run_times": {"this_calculation": ["r²SCAN single point, 2 runs (7 atoms): 5 s (54 k-points) and 12 s (6×6×6 k-mesh) on 4 vCPUs (Intel Xeon).", "r²SCAN single point with band energies, 2 runs (7 atoms, 5×5×5 k-mesh): 10 s (bands at 17 k-points) and 24 s (bands at 103 k-points) on 4 vCPUs (Intel Xeon).", "r²SCAN+SOC single point with band energies (7 atoms, 100 k-points, with a search for the band edges over many further k-points): 72 s on 16 vCPUs (AMD EPYC).", "Together these used 23 vCPU-minutes."]}}